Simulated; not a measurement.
{"formula": "NiRhRuO6", "space_group": "P-31c", "property": "band gap and magnetic moments under pressure", "method": {"name": "r²SCAN+U (U = 2.4 eV on Ni), from cells of slightly less and more volume with the shape and atoms relaxed, at 0 K", "program": "dft", "known_error": "In our tests of r²SCAN on nine mostly stiff crystals without moments, the gap's dE/d ln V was on average 1.0 eV from the measured one and its dE/dP 7 meV per GPa, though a soft crystal's error per GPa can be many times that, and those tests say nothing of a magnet's slopes."}, "notes": ["The remaining notes are on the crystal's structure and ground state.", "The ground state leaves out spin–orbit coupling, which is strong on Rh and Ru, and can change or remove the moments, and with them the order and any gap.", "r²SCAN+U can choose the wrong magnetic order, or give one to a crystal that really has none."], "caution": "The crystal's structure or ground state is in some doubt; see the notes after the results.", "values": {"gap_slope_with_pressure_meV_per_GPa": -7.6, "gap_slope_with_log_volume_eV": 1.1, "least_direct_gap_slope_with_log_volume_eV": 1.08, "log_moment_slope_with_log_volume": 0.65, "hydrostatic_bulk_modulus_GPa": 145}, "structure": {"cell": {"a": 5.031, "c": 8.61}, "sites": [["Ni", "2b", 0, 0, 0], ["Rh", "2c", "1/3", "2/3", 0.25], ["Ru", "2d", "2/3", "1/3", 0.25], ["O", "12i", 0.0018, 0.3468, 0.6284]], "relaxed_in": "r²SCAN+U (U = 2.4 eV on Ni)", "starting_structure": "a calculated one from the Alexandria database"}, "ground_state": {"method": "r²SCAN+U", "program": "dft", "energy_above_hull_meV_per_atom": 97, "band_gap_eV": 0.29, "magnetic_order": "antiferromagnetic", "kind_of_order_is_decided_in_this_method": false}, "notes_on_the_results": {"notes": ["With 1% less and more volume (steps of 0.01 in ln V), and the shape and atoms relaxed, in the same magnetic order, the pressure changes by +1.48 and −1.41 GPa, which is a bulk modulus of 145 GPa. Each 1% of volume changes a by 0.20% and c by 0.61%.", "The r²SCAN+U gap changes by −11 meV when squeezed and by +11 meV when stretched, so dE/d ln V is 1.10 eV and dE/dP is −7.6 meV per GPa.", "The least direct gap changes by −11 meV when squeezed and by +11 meV when stretched, so its dE/d ln V is 1.08 eV and its dE/dP is −7.5 meV per GPa.", "The integral of the spin density's size, which is 0.70 μB per atom, changes by −0.67% when squeezed and by +0.63% when stretched, so d ln m/d ln V is 0.65.", "The remaining notes are on the crystal's structure and ground state.", "The magnetic order is undecided, since the lowest states are too close to rank with confidence.", "In its magnetic order, a distortion shifts atoms by up to 0.05 Å, which is averaged out in the structure that is given.", "The crystal has moments on Rh and Ru, which have no U, and in our tests on such compounds so narrow a gap in r²SCAN+U was typically a seventh of HSE06's."]}, "run_times": {"this_property": ["r²SCAN+U relaxation in a fixed cell, 5 runs (18 atoms, 320 k-points, spin-polarised): from 18 s (2 steps) to 2.5 min (6 steps) on 16 vCPUs, summing to 5.6 min.", "r²SCAN+U single point with band energies, 3 runs (18 atoms, 320 k-points, bands at 122 k-points, spin-polarised): 24 to 65 s each on 16 vCPUs, summing to 2.5 min.", "Together these used 2.2 vCPU-hours."]}}